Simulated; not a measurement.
{"formula": "YAlO3", "space_group": "Pnma", "property": "the thermal expansion, the Grüneisen parameter, and the volume and bulk modulus when warm", "method": {"name": "quasi-harmonic phonons, starting from the crystal as relaxed in r²SCAN", "program": "The DFT code; the learned potential PET-OMAD; the learned potential PET-MAD; the learned potential PET-OMat", "settings": {"functional": "PBEsol", "axes": false}, "run_in": "PBEsol", "by_quantity": ["bulk modulus: PBEsol, Reuss's bound at 300 K, on the crystal relaxed again in that", "Grüneisen parameter: PBEsol, quasi-harmonic to first order, at 300 K, on the crystal relaxed again in that", "heat capacity: PBEsol, quasi-harmonic to first order, at constant pressure, with the electrons' part, if any, at 300 K, on the crystal relaxed again in that", "linear thermal expansion: PBEsol, quasi-harmonic to first order, at 300 K, on the crystal relaxed again in that; a mean over directions", "mean linear thermal expansion: PBEsol, quasi-harmonic to first order, on the crystal relaxed again in that; a mean over directions"], "in_general": "Phonons at a few wavevectors are calculated with the crystal pulled and pushed, after relaxing it in the chosen functional. Grüneisen's relation gives the expansion, at the volume of 0 K. Further anharmonicity and magnetic disorder are left out. For 50 simple crystals at 300 K, PBEsol and r²SCAN were typically 5–10% off measurement, and one time in ten a quarter off (Adachi, 2009; Corruccini and Gniewek, 1961; others). The DFT code gives the forces and stresses. Our own scripts take the compliance and the phonons by finite differences, and sum over the modes. Learned potentials, on structures that they relaxed, usually guide the choice of wavevectors and swelling.", "caveats": ["Learned potentials only chose its wavevectors and screened its stability.", "This first-order formula was chosen here over the full quasi-harmonic one because it matched measured expansions better, and this crystal may have been among those compared."]}, "caution": "Some of these results are doubtful; see the notes after them.", "values": {"mean_linear_thermal_expansion_at_300_K_by_PBEsol_in_10⁻⁶/K": 7.3, "mean_linear_thermal_expansion_from_300_to_1000_K_by_PBEsol_in_10⁻⁶/K": 9.1, "mean_Grüneisen_parameter_at_300_K_by_PBEsol": 1.45, "thermal_pressure_coefficient_at_300_K_by_PBEsol_in_MPa/K": 4.33, "Reuss_bulk_modulus_at_300_K_by_PBEsol_in_GPa": "194.5 (and 202.5 at 0 K without vibrations)", "heat_capacity_at_constant_pressure_at_300_K_by_PBEsol_in_J/(K·mol_of_atoms)": 18.5, "volume_at_300_K_with_vibrations_by_PBEsol_in_Å³_per_atom": "10.25 (and 10.13 without them)", "mean_linear_thermal_expansion_at_300_K_in_the_full_quasi-harmonic_approximation_by_PBEsol_in_10⁻⁶/K": 7.5, "share_of_the_positive_part_of_the_expansion_at_300_K_that_modes_with_a_negative_Grüneisen_parameter_cancel_by_PBEsol_in_%": 0}, "structure": {"cell": {"a": 5.326, "b": 7.378, "c": 5.18}, "sites": [["Y", "4c", 0.0528, 0.25, 0.4879], ["Al", "4a", 0, 0, 0], ["O", "4c", 0.4783, 0.25, 0.584], ["O", "8d", 0.2066, 0.5443, 0.7063]], "relaxed_in": "r²SCAN", "starting_structure": "a calculated one from the Materials Project"}, "notes_on_the_results": {"notes": ["Thermal expansion, quasi-harmonic to first order, in the DFT code with PBEsol, after relaxing the crystal again in that method, to 10.13 Å³ per atom. The phonons are frozen waves at one special wavevector, in a supercell of 40 atoms, with the crystal pulled and pushed by up to 0.8%. The wavevectors were chosen by the learned potentials PET-OMAD and PET-MAD, which give 7.7 and 7.4 × 10⁻⁶/K for the mean coefficient, on structures that the potentials relaxed and DFT didn't. In our tests such a set typically missed a denser one's mean coefficient by 1%, and one time in ten by 4%.", "At 300 K the mean linear coefficient is 7.3 × 10⁻⁶/K. The mean coefficient is 2.2 at 100 K, 5.4 at 200 K, 8.3 at 400 K, 8.9 at 500 K, 9.4 at 700 K, 9.7 at 1000 K and 9.9 at 1300 K, and averages 9.1 from 300 to 1000 K. The modes and the stiffness are kept as at 0 K, so a real crystal's coefficient usually rises further when hot.", "At 300 K the coefficient is the mean Grüneisen parameter, 1.45, times the heat capacity, 2.98 J/(K cm³), over three times the bulk modulus, 196.8 GPa by Reuss's bound, all at the volume that zero-point motion gives at 0 K. The first two multiply to the thermal pressure coefficient, by which the pressure rises at fixed volume: 4.33 MPa/K. The full quasi-harmonic approximation, which lets the crystal soften as it swells and here, as a simplification, takes each frequency as a straight line in the strain, gives 7.5 × 10⁻⁶/K, and in insulators tends to overshoot.", "The lowest third of the modes, at 197 cm⁻¹ on average and with 54% of their kinetic energy on Y, have a Grüneisen parameter of 1.39, and add 2.9 × 10⁻⁶/K to the mean coefficient. For the middle third (401 cm⁻¹, 61% on O) those are 1.45 and 2.5, and for the highest (582 cm⁻¹, 83% on O) 1.56 and 1.9. In our test, a finer set of wavevectors typically moved such a parameter by under 0.1, but by up to 0.4, and a frequency by up to 6%. No mode at these wavevectors has a negative Grüneisen parameter.", "Zero-point motion changes the static crystal's volume by +0.86%, and warming to 300 K by a further +0.33%, which makes 10.25 Å³ per atom. That takes the bulk modulus from the static crystal's 202.5 GPa to 194.5. The heat capacity at 300 K is 18.4 J/(K·mol of atoms) at constant volume, and 18.5 at constant pressure.", "The calculated modes' frequencies follow, in cm⁻¹ at the volume of 0 K, with each one's Grüneisen parameter under an even pressure in brackets. At q = (1/2, 0, 0): 2 × 115 (1.69), 2 × 130 (1.32), 2 × 142 (0.95), 2 × 165 (2.20), 2 × 167 (0.28), 2 × 173 (1.71), 2 × 231 (1.79), 2 × 267 (1.69), 2 × 283 (1.20), 2 × 298 (1.08), 2 × 319 (1.39), 2 × 343 (1.20), 2 × 355 (1.68), 2 × 364 (1.49), 2 × 373 (1.68), 2 × 436 (1.63), 2 × 441 (1.30), 2 × 445 (1.25), 2 × 461 (0.98), 2 × 474 (1.87), 2 × 481 (1.24), 2 × 486 (1.65), 2 × 522 (1.58), 2 × 538 (2.38), 2 × 571 (1.61), 2 × 595 (0.88), 2 × 601 (0.92), 2 × 618 (2.21), 2 × 701 (1.64), 2 × 704 (1.48). Here q is in the reciprocal axes of the conventional cell.", "In DFT the crystal is stable at the wavevectors that were calculated, near the volume that zero-point motion gives it, and hasn't been tested elsewhere. It is stable throughout the zone in the learned potentials PET-OMAD, PET-MAD and PET-OMat, on structures that the potentials relaxed and DFT didn't. Left out are defects, melting and other changes of phase, and any anharmonicity beyond the modes' shift with strain."], "on_the_method": {"caveats": ["The wavevectors were chosen by the learned potentials PET-OMAD and PET-MAD, which give 7.7 and 7.4 × 10⁻⁶/K for the mean coefficient, on structures that the potentials relaxed and DFT didn't. In our tests such a set typically missed a denser one's mean coefficient by 1%, and one time in ten by 4%.", "For the middle third (401 cm⁻¹, 61% on O) those are 1.45 and 2.5, and for the highest (582 cm⁻¹, 83% on O) 1.56 and 1.9. In our test, a finer set of wavevectors typically moved such a parameter by under 0.1, but by up to 0.4, and a frequency by up to 6%."]}}, "run_times": {"this_calculation": ["PBEsol single point, 44 runs: from 3 s (20 atoms, 54 k-points) to 23 s (40 atoms, 24 k-points) on 4 vCPUs, summing to 8.5 min.", "PBEsol relaxation (20 atoms, 54 k-points, 5 steps): 6 s on 4 vCPUs (AMD EPYC).", "The learned potential PET-OMAD, relaxation, and quasi-harmonic phonons in supercells (20-atom unit cell): 1.8 min on 4 vCPUs (AMD EPYC).", "The learned potential PET-MAD, relaxation, and quasi-harmonic phonons in supercells (20-atom unit cell): 1.8 min on 4 vCPUs (Intel Xeon).", "The learned potential PET-OMat, relaxation, and quasi-harmonic phonons in supercells (20-atom unit cell): 72 s on 4 vCPUs (Intel Xeon).", "Together these used 54 vCPU-minutes."]}}